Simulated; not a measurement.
{"material": "amorphous C₈₃N₉Si₈ at 2.609 g/cm³", "nominal_atomic_percent": {"C": 83.0, "N": 9.0, "Si": 8.0}, "how_its_cells_were_made": "Learned potentials (NEPs) cooled 6 melts of about 99 atoms (starting temperature 4600 to 5200 K) at 10 to 670 K/ps, at the stated density. Of several coolings of each, the amorphous one of lowest energy was annealed by the learned potential PET-MAD. The amorphous ones were 5 from NEP89. VASP, in r²SCAN+rVV10 without spin, then relaxed each glass's atoms at 0 K. Springs hindered gas molecules from forming while it was hot. The density is an input. So fast a quench leaves far more dangling bonds than a real film has, and the composition may really crystallise or unmix.", "remarks": ["Some of these results are doubtful; see the notes after them."], "cells": 5, "density": {"method": "It's an input.", "g_per_cm3": 2.61}, "pressure": {"method": "The static pressure at that density, in r²SCAN+rVV10 by our DFT code.", "known_error": "It was within 1.5 GPa of VASP's in 19 films. It depends on the quench, and isn't a prediction of a deposited film's stress.", "gpa": 2.9}, "thermal_conductivity": {"method": "Calculated by the harmonic theory of Allen and Feldman, in r²SCAN+rVV10 without spin, by our plane-wave PAW DFT code. That relaxed each cell's atoms again at its volume, to 0.003 eV/Å, and found its force constants by perturbation theory, at 500 eV and the k-point (¼, ¼, ¼). They were interpolated to 4×4×4 wavevectors. The long-ranged forces of the Born charges are left out in every cell, where the filled and empty levels at that k-point, which may be a defect's, lie within 0.5 eV, and the levels there are smeared by 0.05 eV. A mode's diffusivity sums its couplings to the others by the heat flux, and we gave that sum's delta function a Gaussian's standard deviation of 2.5 to 2.6 meV, which is four spacings of the lower half of the modes. The modes have Bose–Einstein statistics, and the structure is frozen at every temperature. Anharmonicity, the long free paths of sound waves, any electrons' heat and a film's interfaces are left out.", "known_error": "It failed its check, and can read far too low. For 17 films of silicon nitride, silicon and carbon at room temperature, it gave a median 0.7 of the measured value, and 0.4 to 1.0 for eight in ten. It told them apart no better than one constant does. Hydrogenated silicon came out at a third of the measured value, and a bulk diamond-like carbon at under a tenth. Three carbon films read 0.8 to 1.5 at room temperature, and 0.4 to 0.9 at 100 K.", "numerical_tests": "In tests on ten networks' cells, more k-points moved the value at 300 K by 1% or less, and the Born charges' forces by up to 3%. Twice the atoms raised silicon's by 11%. VASP's force constants, with our own sum, agreed within about 1% in one cell.", "cautions": ["Some of these results are doubtful; see the notes after them."], "at_300_k_w_per_m_k": 1.64, "its_standard_error_over_the_cells": 0.05, "by_cell_at_300_k_w_per_m_k": {"1": 1.71, "2": 1.76, "3": 1.62, "4": 1.62, "5": 1.5}, "thermal_diffusivity_at_300_k_mm2_per_s": 0.853, "by_temperature_w_per_m_k": {"100 K": 0.446, "150 K": 0.794, "200 K": 1.12, "250 K": 1.41, "300 K": 1.64, "400 K": 1.99, "500 K": 2.22, "600 K": 2.37}, "notes_on_the_results": {"cautions": ["In every cell, halving or doubling the Gaussian changes the value at 100 K by 15 to 27%."]}}, "minimum_thermal_conductivity": {"method": "Cahill and Pohl's formula, for comparison, with the speeds of sound from Voigt's averages of VASP's r²SCAN+rVV10 elastic constants. For those a learned potential proposed how the ions follow a strain.", "known_error": "For 17 films, the value at 300 K was a median 0.75 of the measured one, and 0.55 to 1.5 for eight in ten. It told them apart no better than one constant does.", "longitudinal_and_transverse_speeds_km_per_s": [12.1, 7.03], "at_300_k_w_per_m_k": 1.8, "at_high_temperature_w_per_m_k": 3.5}, "thermodynamics": {"method": "Our harmonic sums over the same r²SCAN+rVV10 modes of our DFT code, at constant volume.", "known_error": "They weren't checked against measurements. They leave out anharmonicity, expansion, the glass transition and the configurational entropy.", "heat_capacity_j_per_g_k": {"100 K": 0.128, "150 K": 0.274, "200 K": 0.435, "250 K": 0.592, "300 K": 0.739, "400 K": 0.989, "500 K": 1.18, "600 K": 1.32}, "vibrational_entropy_at_300_k_j_per_k_and_mole_of_atoms": 6.32, "zero_point_energy_mev_per_atom": 154.0}, "vibrations": {"method": "Our sums over the same harmonic r²SCAN+rVV10 modes and Allen–Feldman diffusivities of our DFT code, with the cells pooled. A participation ratio is 1 where all atoms share a mode's energy equally.", "known_error": "They weren't checked against measurements. In four cells of various glasses, VASP's wavenumbers agreed within about 5 cm⁻¹ (root mean square). So small a cell describes the lowest band poorly, and overstates a localised mode's participation ratio.", "columns": ["per cent of the modes", "their mean diffusivity in mm²/s", "per cent of the conductivity at 300 K", "their mean participation ratio at Γ"], "by_wavenumber_per_cm": {"0 to 100": [0.4, 3.82, 4.6, 0.45], "100 to 200": [3.3, 1.539, 14.2, 0.29], "200 to 300": [6.0, 1.093, 17.0, 0.39], "300 to 400": [7.7, 0.936, 16.8, 0.39], "400 to 500": [8.5, 0.809, 13.8, 0.45], "500 to 600": [8.4, 0.749, 10.7, 0.48], "600 to 700": [9.5, 0.688, 9.1, 0.49], "700 to 800": [9.4, 0.61, 6.3, 0.47], "800 to 900": [7.1, 0.567, 3.5, 0.39], "900 to 1000": [6.1, 0.492, 2.0, 0.29], "1000 to 1100": [5.6, 0.386, 1.1, 0.28], "1100 to 1200": [5.4, 0.277, 0.5, 0.28], "1200 to 1300": [5.1, 0.157, 0.2, 0.22], "1300 to 1400": [5.3, 0.124, 0.1, 0.2], "1400 to 1500": [5.2, 0.087, 0.1, 0.16], "1500 to 1600": [4.4, 0.058, 0.0, 0.12], "1600 to 1700": [2.0, 0.031, 0.0, 0.07], "1700 to 1800": [0.5, 0.009, 0.0, 0.04], "1900 to 2000": [0.1, 0.0, 0.0, 0.02], "2000 to 2100": [0.1, 0.0, 0.0, 0.02]}}, "notes_on_the_results": {"remarks": ["1 of the 6 melts ended with crystallites or stacked layers, and is left out."]}, "run_times": ["r²SCAN+rVV10 relaxation, perturbation theory and Allen–Feldman sums in our DFT code, 5 runs (97 to 103 atoms): 307 to 406 s each on 16 vCPUs (AMD EPYC)."]}